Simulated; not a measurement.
{"formula": "LaMg6Ni6", "space_group": "Immm", "property": "electric field gradients and quadrupole couplings", "method": {"name": "r²SCAN", "program": "our DFT code", "known_error": "In our tests on 74 crystals, 83 quadrupole couplings of various elements lay typically 10% from the measured ones, and within 25% four times in five, though small ones can be far off."}, "notes": ["The gradients are for atoms at rest. Vzz is the tensor's principal value of largest size. A coupling is the size of eQVzz/h, for the isotope's tabulated quadrupole moment Q (Stone, IAEA, INDC(NDS)-0833, 2021). A site's number counts its element's sites in the structure's order."], "caution": "Some of these results are doubtful; see the notes after them.", "structure": {"cell": {"a": 5.114, "b": 8.826, "c": 9.037}, "sites": [["La", "2a", 0, 0, 0], ["Mg", "4g", 0, 0.3373, 0], ["Mg", "4i", 0, 0, 0.3497], ["Mg", "4j", 0.5, 0, 0.1962], ["Ni", "4h", 0, 0.2676, 0.5], ["Ni", "8k", 0.25, 0.25, 0.25]], "relaxed_in": "r²SCAN", "starting_structure": "a calculated one from the Alexandria database"}, "values": {"sites": {"La": {"Vzz_1e21_V_per_m2": -0.8, "asymmetry": 0.2, "Vzz_axis": "along c (towards a neighbouring Mg)", "isotope": "139La", "quadrupole_coupling_size_MHz": 3.99, "highest_NQR_line_MHz": 0.851}, "Mg1": {"Vzz_1e21_V_per_m2": 2.39, "asymmetry": 0.03, "isotope": "25Mg", "quadrupole_coupling_size_MHz": 11.5, "highest_NQR_line_MHz": 3.46}, "Mg2": {"Vzz_1e21_V_per_m2": -1.63, "asymmetry": 0.29, "isotope": "25Mg", "quadrupole_coupling_size_MHz": 7.82, "highest_NQR_line_MHz": 2.31}, "Mg3": {"Vzz_1e21_V_per_m2": -2.36, "asymmetry": 0.11, "isotope": "25Mg", "quadrupole_coupling_size_MHz": 11.4, "highest_NQR_line_MHz": 3.4}, "Ni1": {"Vzz_1e21_V_per_m2": -2.94, "asymmetry": 0.41, "isotope": "61Ni", "quadrupole_coupling_size_MHz": 11.5, "highest_NQR_line_MHz": 5.91}, "Ni2": {"Vzz_1e21_V_per_m2": -3.03, "asymmetry": 0.71, "isotope": "61Ni", "quadrupole_coupling_size_MHz": 11.9, "highest_NQR_line_MHz": 6.4}}}, "ground_state": {"method": "r²SCAN", "program": "our DFT code", "energy_above_hull_meV_per_atom": 73, "magnetic_order": "none"}, "notes_on_the_results": {"notes": ["At La, a coarser mesh of k-points changes the gradient by 9%.", "The gradient at Ni1 and Ni2 is less sure than the known error says. In our repeats of gradients over 0.3 × 10²¹ V/m² that passed our other checks, our DFT code's and VASP's sizes differed by over a quarter at 17 of 48 sites of Ni and 12 of 44 of Ir, against 4% of all others.", "At Mg1, Mg2, Mg3, Ni1 and Ni2, a coarser mesh of k-points may change the gradient by up to a quarter, or by 0.04 × 10²¹ V/m² where it is small."]}, "run_times": {"this_property": ["Our DFT code, r²SCAN single point with electric field gradients, 2 runs (13 atoms): 19 s (500 k-points) and 38 s (1,215 k-points) on 16 vCPUs (Intel Xeon)."]}}